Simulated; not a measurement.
{"formula": "AuSn2P", "space_group": "R3m", "property": "optical response and colour of a metal", "method": {"name": "r²SCAN", "program": "dft", "known_error": "In our tests on 21 metals, its reflectance near 633 nm missed the measured one by 4 percentage points in the median, but by 19 to 28 in copper, TiN and AuAl₂, and in an earlier test by 38 in VN."}, "notes": ["The spectrum is that of independent particles, without local fields or spin–orbit coupling. The free electrons' damping isn't calculated, but taken as 0.1 eV. The transitions between bands are smeared by 0.1 eV, and their lifetimes, which would smooth peaks and dips, are left out.", "A reflectance is a flat surface's at normal incidence, and the colour is that of its mirror reflection in daylight. They and ε are means over polarisations. The film is free-standing and has that mean ε, and the sunlight is AM1.5G. The sphere is far smaller than the wavelength, and a value for a range is a mean over photon energy.", "r²SCAN puts the filled d bands of Au too high, so any transitions from them begin too low, in a true metal by some tenths of an eV.", "The lowest plasmon is taken as the first energy at which ε₁ rises through zero with an ε₂ under 2, or under 5 if that zero is sharp. The strongest peak of energy loss can lie far higher. Over 8 eV ε₁ often grazes zero, so the plasmon can be many eV wide, and another zero could have counted. Its energy hasn't been tested against measurement."], "caution": "The crystal's structure or ground state is in some doubt; see the notes after the results.", "values": {"unscreened_plasma_energy_of_free_electrons_eV": 6.78, "least_unscreened_plasma_energy_over_polarisations_eV": 6.3, "polarisation_of_plasmon_and_onset": "along c", "lowest_plasmon_eV": 13.76, "interband_onset_eV": null, "reflectance_percent": {"450 nm": 71, "550 nm": 74, "633 nm": 75, "650 nm": 75}, "permittivity_at_633_nm": {"ε1": -22, "ε2": 28}, "interband_ε2": {"0.5 eV": 61, "0.75 eV": 53, "1 eV": 46, "1.25 eV": 51, "1.5 eV": 44, "2 eV": 26, "3 eV": 12, "5 eV": 5.4}, "plasmonic_quality_−ε1/ε2_at_633_nm": 0.78, "colour_CIELAB": {"L*": 89, "a*": 0, "b*": 2, "C*": 2}, "sunlight_absorbed_by_an_opaque_piece_percent": 26, "daylight_through_a_10_nm_film_percent": 15, "width_of_hyperbolic_range_eV": 0.0, "absorption_of_a_small_sphere_in_water_um2_per_um3": {"400 to 700 nm": 11, "700 to 1350 nm": 2.7}, "mean_interband_ε2_from_800_to_2500_nm": 51}, "structure": {"cell": {"a": 3.794, "c": 21.604}, "sites": [["Au", "3a", 0, 0, 0], ["Sn", "3a", 0, 0, 0.2415], ["Sn", "3a", 0, 0, 0.4183], ["P", "3a", 0, 0, 0.8302]], "relaxed_in": "r²SCAN", "starting_structure": "a calculated one from the Alexandria database"}, "ground_state": {"method": "r²SCAN", "program": "dft", "energy_above_hull_meV_per_atom": 122, "magnetic_order": "none"}, "notes_on_the_results": {"notes": ["The free electrons' plasma energy is 6.78 eV (6.3 across c and 7.6 along c). The plasmon is given for light polarised along c, where the crystal conducts best. With the transitions between bands, the lowest plasmon lies at 13.76 eV, where that polarisation's ε₁ rises through zero and ε₂, with the free electrons' part, is 0.69.", "For light polarised along c, the ε₂ of the transitions between bands is already over 1 at 0.3 eV, the lowest energy that is looked at, so no onset is given. A clear window, in which it stays under 1 just above the plasmon, is looked for only where the plasmon lies under 5 eV.", "At 633 nm, by axis, ε is −16 + 29i across c and −33 + 26i along c. Depending on the polarisation, it reflects 71% across c and 82% along c, a contrast of 11 points.", "The absorption of a small sphere of it in water has no strong, clear peak between 0.5 and 5 eV, but rises to 87 μm² per μm³ by 5 eV. The sphere's plasmon needs ε₁ near −3.5 and a small ε₂.", "The remaining notes are on the crystal's structure and ground state.", "Another structure of this formula, one from Alexandria in space group R-3m, lies 85 meV per atom below the crystal."]}, "run_times": {"this_property": ["r²SCAN single point with independent-particle optics (4 atoms, 722 k-points, 361-point k-mesh for the optics, 53 bands, k·p interpolation between the k-points): 56 s on 4 vCPUs (Intel Xeon)."]}}